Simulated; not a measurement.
{"property": "core-level binding energies and their shifts (XPS)", "surface": "hydroxylated wurtzite ZnO(0001), with 5.6 bridging OH per nm²", "species": "What this step leaves on the surface.", "step": "Co-reactant's ligand exchange, on hydroxylated wurtzite ZnO(0001), with 5.6 bridging OH per nm²: first InMe₃ binds at O–H and loses Me as CH₄; and in this step H₂O replaces the grafted group's Me with OH, releasing CH₄", "equation": "O–InMe₂* + H₂O → O–InMe(OH)* + CH₄", "notation": "A star marks what is bound to the surface. The atoms before a grafted atom count the surface's hydrogens that its ligands have taken, and it may be bonded to more. Me is methyl.", "molecules": ["InMe₃, trimethylindium (TMIn)", "H₂O, water", "CH₄, methane"], "structure_from": "r²SCAN+rVV10 in our DFT code relaxed it, after a search with a learned potential. In that functional the step's energy is -1.37 eV, where a negative one is downhill. That doesn't show that the step occurs, and the product may have lower forms.", "series": ["Core levels after a step on several surfaces: first InMe₃ binds at X–H and loses Me as CH₄; and in this step H₂O replaces the grafted group's Me with OH, releasing CH₄, changing the surface", "Core levels after a step on hydroxylated wurtzite ZnO(0001), with 5.6 bridging OH per nm²: first MMe₃ binds at O–H and loses Me as CH₄; and in this step H₂O replaces the grafted group's Me with OH, releasing CH₄, changing the central atom M", "Core levels after a step on hydroxylated wurtzite ZnO(0001), with 5.6 bridging OH per nm²: first InL₃ binds at O–H and loses L as HL; and in this step H₂O replaces the grafted group's L with OH, releasing HL, changing the ligand L", "Core levels after a step on hydroxylated wurtzite ZnO(0001), with 5.6 bridging OH per nm²: first a precursor of In binds at O–H and loses Me as CH₄; and in this step H₂O replaces the grafted group's Me with OH, releasing CH₄, changing the rest of the precursor"], "slab": "The slab was cut from the bulk crystal, with 4 bilayers, of which the lowest 2 are held. It has one OH for every two top Zn, at places that were sought with the learned potential PET-MAD and ranked in r²SCAN+rVV10. Its back has H on half of the O, which fills its bands. Here its cell has 55 O, 48 Zn, 15 H, In and C in all, on 1.08 nm², which makes 0.92 of the added species per nm². The slab is undoped, so the field of the crystal's spontaneous polarisation isn't screened by carriers.", "definition": "A binding energy is the energy that takes one electron out of that atom's core shell, with the other electrons relaxed and the nuclei held, as in the main line of an X-ray photoelectron spectrum (XPS). It counts from the clean face's vacuum level, with the substrate's own lines held where they are on the clean face, as spectra are aligned in practice. A measured spectrum counts from the sample's Fermi level, and so lies several eV lower, so it's the distances between the lines here, the substrate's included, that compare with one. A shift is this line less the other, so that a positive one is a higher binding energy. Its initial-state part is the change in the depth of the shell's Kohn–Sham level without a hole, and its final-state part is the rest, which is negative where the hole is better screened. Satellites, multiplets and vibrations are left out.", "method": "Plane-wave PAW DFT in VASP 6.6.1, in r²SCAN, HSE06 and PBEsol, all on that one structure, with a cutoff of 450 eV, real-space projectors, Gaussian smearing of 0.05 eV, the Γ point, and the Coulomb kernel cut off across the vacuum. The PAW files are O, Zn, H, In_d and C. Each energy is the difference of two self-consistent total energies, with and without the hole (ΔSCF). The hole is spherical and has no spin, and the rest of the core is frozen. The runs have no spin. The electron leaves the slab. Our own classical correction turns the thin slab, with a hole in every cell, into a thick solid with one hole. It treats the hole as a charge in a layered dielectric (after Komsa and Pasquarello, Phys. Rev. Lett. 110, 095505, 2013), whose permittivity is the slab's own answer to a field in r²SCAN. With a hole the bands' fillings are held, with few or no empty bands, so VASP's warnings of too few bands and of their order are expected. The energy is minimised until a step gains under 3 meV, or for at most 16 steps (twice, if those still gain over 30), in PBEsol from the ground state's orbitals, and then in each other functional from the last one's. That aims at the state which grows out of the ground state, though where the hole pulls an empty level down, electrons can drift into it. Charges are Bader's, from critic2, and count the hole's own. They're only a rough guide to a shift, since a hole makes its atom's basin swell, and the border between two atoms of one element moves easily. So a species' gain of Bader electrons overstates what the hole draws from the slab, most of all where its atom is bonded to the surface. A bond here is a distance within about 0.4 Å of the sum of two covalent radii.", "scale": "The calculation gives only differences, so each functional is made to match one measured line of each element, which no shift depends on: In 3d5/2 at 443.9 eV from the Fermi level in indium (as given by the X-Ray Data Booklet), with HSE06 made to match r²SCAN on InMe3 gas instead; O 1s at 539.9 eV in H2O gas (as given by Ozaki et al., 2016); C 1s at 290.84 eV in CH4 gas (as given by Wang and Chong, 2025); Zn 2p3/2 at 1021.8 eV from the Fermi level in zinc (as given by the X-Ray Data Booklet), with HSE06 made to match r²SCAN on ZnMe2 gas instead. ", "known_errors": "Our lab check was on OH, water and small molecules on oxides, half of them on TiO₂. r²SCAN missed 14 measured shifts between two lines of one element in one sample by 0.30 eV on average, or 11% of their mean size (HSE06 by 0.31 eV and PBEsol by 0.29 eV), and by 1.1 at most, and had the right sign in 14 of the 14 of 0.2 eV or more. It missed 4 distances between lines of unlike elements by 0.34 eV on average, or 0.16% (HSE06 by 0.26 eV and PBEsol by 0.53 eV), and by 0.5 at most. That met our own marks. It had no case like this one, with such a species on this sort of substrate, so these values' errors may be larger. The scale of In and Zn is set in a metallic crystal, and carries over to other materials less well. On such scales r²SCAN's binding energies of gases were off from measurements by -0.1 to +0.1 eV for Sn, -1.2 to -0.3 eV for Ti, -1.1 to -0.3 eV for Cr, +0.3 to +0.4 eV for Fe and +0.2 to +0.9 eV for Co (at most 0.3%), and no other element was tested. A distance between such a line and another element's has that error too, and shifts between like compounds should be surer. On the molecules by which we chose the PAW files, r²SCAN's shifts differed on average from those of all-electron PySCF, whose whole core relaxes, by 0.04 eV for In (2%; 3 molecules; 0.08 eV in the final-state part alone), 0.03 eV for O (2%; 8 molecules; 0.05 eV in the final-state part alone), 0.05 eV for C (1%; 10 molecules; 0.03 eV in the final-state part alone) and 0.14 eV for Zn (6%; 3 molecules; 0.29 eV in the final-state part alone). In tests on a few insulators and semiconductors, a line moved by 0.03 eV on average and 0.16 at most with the holes twice as far apart, at the same coverage (21 holes, in PBEsol); by 0.03 eV on average and 0.10 at most with a thicker slab (9 holes, in PBEsol); by 0.01 eV on average and 0.08 at most with a finer k-mesh (15 holes, in PBEsol); by 0.03 eV on average and 0.13 at most with a cutoff of 600 eV and exact projectors (9 holes, in r²SCAN). Between our thin slabs of one compound, the distance of the substrate's own lines from each other varies by up to about 0.4 eV (0.7 in SrTiO₃). No shift of a surface species from a free molecule was checked against measurements, and such a one also has the error of the face's vacuum level. The lines are for this coverage, and include the field of the species in the other cells. In three PBEsol tests outside metals, a quarter of the coverage moved a line by 0.14 to 0.37 eV, or 14 to 27% of the species' change to the vacuum level. A line also depends on its structure: bonds 0.02 Å shorter moved one molecule's Hf 4f by 0.22 eV.", "not_calculated": "The lines of 1 further sort of atom in or beside the species.", "substrate": {"about": "Its own lines are of a hole on one atom near the clean slab's middle, which is only 5 Å under its outermost atoms, moved by their initial-state shifts to the mean of that element's atoms there.", "doubt": "This polar slab has a field of its own, which tilted the inner levels by about 0.14 eV a bilayer in a PBEsol test of one ending. That lowers the top's lines against the substrate's own by roughly 0.2 eV, which isn't taken out, and can be most of a shift.", "binding_energy_eV": {"Zn 2p3/2": {"r²SCAN": 1024.07, "HSE06": 1024.06, "PBEsol": 1024.09}, "O 1s": {"r²SCAN": 533.28, "HSE06": 533.11, "PBEsol": 533.52}}, "standard_deviation_of_those_atoms'_levels_in_r²SCAN_eV": {"Zn": 0.13, "O": 0.07}, "electronic_permittivity_in_the_slab's_middle_in_r²SCAN": 4.6, "change_of_the_vacuum_level_from_the_clean_face's_in_r²SCAN_eV": 0.75}, "lines": [{"line": "In 3d5/2", "atom": "In1", "which_is": "In in CH4InO, bonded to O and C, and to 2 O of the surface", "atoms_like_it_with_itself": 1, "bond_lengths_ang": {"O": [2.13], "C": [2.15], "surface O": [2.02, 2.15]}, "height_over_the_clean_face's_outermost_heavy_atom_ang": 1.5, "binding_energy_eV": {"r²SCAN": 447.83, "HSE06": 447.88, "PBEsol": 447.8}, "shifts": [{"from": "free InMe3's In bonded to 3 C", "eV": {"r²SCAN": -2.66, "HSE06": -2.61, "PBEsol": -2.7}, "initial-state_part_in_r²SCAN_eV": -1.49, "final-state_part_in_r²SCAN_eV": -1.17}], "in_r²SCAN": {"bader_charge_without_and_with_the_hole_e": [1.62, 2.02], "species'_gain_of_bader_electrons_with_the_hole": 0.34, "correction_for_the_hole's_images_already_included_eV": 3.29}}, {"line": "O 1s", "atom": "O2", "which_is": "O in CH4InO, bonded to H and In, and to Zn of the surface", "atoms_like_it_with_itself": 1, "bond_lengths_ang": {"H": [0.96], "In": [2.13], "surface Zn": [2.01]}, "height_over_the_clean_face's_outermost_heavy_atom_ang": 0.6, "binding_energy_eV": {"r²SCAN": 534.72, "HSE06": 534.69, "PBEsol": 534.72}, "shifts": [{"from": "the substrate's own line", "eV": {"r²SCAN": 1.45, "HSE06": 1.57, "PBEsol": 1.2}, "initial-state_part_in_r²SCAN_eV": 0.41, "final-state_part_in_r²SCAN_eV": 1.04}, {"from": "free H2O's O bonded to 2 H", "eV": {"r²SCAN": -5.18, "HSE06": -5.21, "PBEsol": -5.18}, "initial-state_part_in_r²SCAN_eV": -1.66, "final-state_part_in_r²SCAN_eV": -3.52}], "in_r²SCAN": {"bader_charge_without_and_with_the_hole_e": [-1.3, -0.84], "species'_gain_of_bader_electrons_with_the_hole": 0.25, "correction_for_the_hole's_images_already_included_eV": 3.12}}, {"line": "C 1s", "atom": "C3", "which_is": "C in CH4InO, bonded to 3 H and In", "atoms_like_it_with_itself": 1, "bond_lengths_ang": {"H": [1.09, 1.09, 1.09], "In": [2.15]}, "height_over_the_clean_face's_outermost_heavy_atom_ang": 3.6, "binding_energy_eV": {"r²SCAN": 287.69, "HSE06": 287.79, "PBEsol": 287.78}, "shifts": [{"from": "free InMe3's C bonded to 3 H and In", "eV": {"r²SCAN": -1.66, "HSE06": -1.6, "PBEsol": -1.7}, "initial-state_part_in_r²SCAN_eV": -0.58, "final-state_part_in_r²SCAN_eV": -1.08}], "in_r²SCAN": {"bader_charge_without_and_with_the_hole_e": [-0.37, -1.2], "species'_gain_of_bader_electrons_with_the_hole": 0.28, "correction_for_the_hole's_images_already_included_eV": 3.62}}, {"line": "O 1s", "atom": "O4", "which_is": "surface O bonded to H and Zn, and to In of the species", "atoms_like_it_with_itself": 1, "bond_lengths_ang": {"H": [0.97], "Zn": [1.99], "species In": [2.15]}, "hydrogen_bonds": ["donated to O, 2.19 Å from the H"], "height_over_the_clean_face's_outermost_heavy_atom_ang": 0.6, "binding_energy_eV": {"r²SCAN": 534.53, "HSE06": 534.48, "PBEsol": 534.55}, "shifts": [{"from": "the substrate's own line", "eV": {"r²SCAN": 1.26, "HSE06": 1.37, "PBEsol": 1.02}, "initial-state_part_in_r²SCAN_eV": 0.25, "final-state_part_in_r²SCAN_eV": 1.01}], "in_r²SCAN": {"bader_charge_without_and_with_the_hole_e": [-1.33, -0.83], "correction_for_the_hole's_images_already_included_eV": 3.14}}, {"line": "Zn 2p3/2", "atom": "Zn5", "which_is": "surface Zn bonded to 3 O, and to O of the species", "atoms_like_it_with_itself": 1, "bond_lengths_ang": {"O": [1.93, 1.95, 1.98], "species O": [2.01]}, "height_over_the_clean_face's_outermost_heavy_atom_ang": -1.4, "binding_energy_eV": {"r²SCAN": 1024.01, "HSE06": 1024.04, "PBEsol": 1023.98}, "shifts": [{"from": "the substrate's own line", "eV": {"r²SCAN": -0.06, "HSE06": -0.02, "PBEsol": -0.11}, "initial-state_part_in_r²SCAN_eV": -0.22, "final-state_part_in_r²SCAN_eV": 0.16}], "in_r²SCAN": {"bader_charge_without_and_with_the_hole_e": [1.28, 1.88], "correction_for_the_hole's_images_already_included_eV": 2.92}}, {"line": "O 1s", "atom": "O6", "which_is": "surface O bonded to 2 Zn, and to In of the species", "atoms_like_it_with_itself": 1, "bond_lengths_ang": {"Zn": [1.96, 2.09], "species In": [2.02]}, "height_over_the_clean_face's_outermost_heavy_atom_ang": 0.2, "binding_energy_eV": {"r²SCAN": 532.4, "HSE06": 532.3, "PBEsol": 532.64}, "shifts": [{"from": "the substrate's own line", "eV": {"r²SCAN": -0.88, "HSE06": -0.81, "PBEsol": -0.89}, "initial-state_part_in_r²SCAN_eV": -0.86, "final-state_part_in_r²SCAN_eV": -0.02}], "in_r²SCAN": {"bader_charge_without_and_with_the_hole_e": [-1.26, -0.79], "correction_for_the_hole's_images_already_included_eV": 3.09}}, {"line": "O 1s", "atom": "O7", "which_is": "surface O bonded to H and 2 Zn", "atoms_like_it_with_itself": 1, "bond_lengths_ang": {"H": [0.96], "Zn": [2.06, 2.08]}, "hydrogen_bonds": ["accepted from O, 2.19 Å from the H"], "height_over_the_clean_face's_outermost_heavy_atom_ang": 0.2, "binding_energy_eV": {"r²SCAN": 534.52, "HSE06": 534.48, "PBEsol": 534.58}, "shifts": [{"from": "the substrate's own line", "eV": {"r²SCAN": 1.25, "HSE06": 1.36, "PBEsol": 1.06}, "initial-state_part_in_r²SCAN_eV": 0.23, "final-state_part_in_r²SCAN_eV": 1.02}], "in_r²SCAN": {"bader_charge_without_and_with_the_hole_e": [-1.26, -0.82], "correction_for_the_hole's_images_already_included_eV": 3.01}}], "agreement_of_the_functionals": {"shifts_whose_sign_they_agree_on": 7, "shifts_whose_sign_they_disagree_on": 0, "other_shifts_within_0.1_eV_of_zero_in_one_or_more": 1, "their_mean_span": "0.18 eV, or 10% of the shifts' mean size"}, "clean_face's_top_atoms'_binding_energies_in_r²SCAN_eV": ["O bonded to H and 3 Zn, 0.0 Å deep: 534.63", "Zn bonded to 5 O, 1.1 Å deep: 1024.53", "Zn bonded to 4 O, 1.4 Å deep: 1024.38", "O bonded to 4 Zn, 1.7 Å deep: 533.29", "O bonded to 4 Zn, 2.1 Å deep: 533.06"], "structure": {"about": "In Å, with z along the outward normal. The atoms with lines are numbered, and the rest of the species and the slab's nearest atoms follow.", "cell_ang": [[11.174, 0.0, 0.0], [-5.587, 9.677, 0.0], [0.0, 0.0, 25.0]], "atoms": ["In1 0.00 0.00 0.00", "O2 -1.59 1.08 -0.91", "C3 -0.03 -0.22 2.14", "O4 -0.51 -1.87 -0.93", "Zn5 -1.11 1.00 -2.86", "O6 1.33 0.83 -1.27", "O7 0.36 -4.71 -1.31", "H 0.18 0.74 2.62", "H -1.01 -0.57 2.45", "H 0.73 -0.94 2.45", "H -2.50 0.82 -0.78", "H 0.68 -5.35 -0.67", "H -0.21 -2.73 -0.59", "O -0.14 2.54 -3.50", "O -0.11 -0.55 -3.50", "Zn 1.74 -0.42 -2.74", "O -3.00 0.87 -3.44", "Zn -1.07 -2.12 -2.82", "Zn 1.59 -3.90 -2.75", "Zn -0.99 -5.27 -2.80", "Zn 1.60 2.52 -2.47", "O -4.89 1.12 -1.52", "O -0.17 -3.67 -3.59", "O 2.81 1.13 -3.41", "H -5.11 1.20 -0.59", "Zn -4.06 -0.68 -2.71", "Zn -3.91 2.49 -2.84", "O -2.89 4.16 -3.21", "Zn -2.93 0.96 -5.39", "O -5.71 2.80 -3.52", "Zn -0.14 -0.59 -5.44", "Zn -0.95 4.17 -2.82", "Zn -0.13 2.61 -5.44", "O -1.09 1.01 -6.07", "O -2.96 -2.26 -3.30"]}, "run_times": ["the ground state of a slab in VASP, in PBEsol and then r²SCAN and then HSE06, with its answer to a field (120 atoms): 2,404 s on 16 vCPUs (AMD EPYC).", "a core hole of a slab in VASP, in PBEsol and then r²SCAN and then HSE06, 7 runs (120 atoms): 1,172 to 2,111 s each on 16 vCPUs (AMD EPYC, Intel Xeon)."]}